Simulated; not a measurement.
{"series": "A free film of HfO2 with faces that come from the fluorite cube's {110}, 6 layers of cations thick, at its crystal's own lattice, bare", "what_changes": "the phase and its face", "about": "These values are gathered from the members' own records, and the series may have further members that aren't given here. A pair of members is compared in the methods that have both. The methods disagree on it if two put it in opposite orders, each by more than any stated margin, and it's otherwise too close to tell if one is within that margin. Signs are counted likewise. A percentage is null where the mean size is within the margin. Agreement between methods doesn't show that they're right.", "quantities": [{"quantity": "the mean surface energy of its two faces, in J/m²", "methods_and_checks": ["Single points, in VASP unless another code is named, on r²SCAN+rVV10 structures that the learned potential PET-MAD searched, at 0 K with static nuclei. One-shot HSE06 is HSE06's energy and levels on r²SCAN+rVV10's orbitals, without self-consistency. r²SCAN+rVV10's bare surface energies, as means over Wulff shapes, against 17 measured on oxides, nearly all by calorimetry on powders: 28% off on average (our mark is 25%), and 7 are too large in size; the changes between them are 79% off (mark 50%), and 37 of 49 go the right way. This missed our marks. The measurements disagree too: monoclinic ZrO2 has 3.45 J/m² by its heat of solution (Radha et al., 2009), and 1.93 by that of adsorbing water (Drazin and Castro, 2015). r²SCAN+rVV10's shifts of the outer atoms, against 18 from diffraction on TiO2, Al2O3, MgO and ZnO: 64% off on average (our mark is 40%), and 12 are too large in size; 16 of 18 have the right sign. This missed our marks. A search with twice the effort, from another seed, found a lower form, by over 0.02 J/m², in 0 of 40 bare films that keep their phase. The largest gain was 0.00 J/m², or 0% of their mean surface energy. The records give the forms so found, but a film with no such start may have missed as much."], "members": [{"member": "monoclinic (P2₁/c), (-101)", "r²SCAN+rVV10": 1.788, "r²SCAN": 1.584, "PBEsol": 1.442, "LDA": 1.606, "one-shot HSE06": 1.448, "HSE06": 1.443}, {"member": "monoclinic (P2₁/c), (011)", "r²SCAN+rVV10": 1.977, "r²SCAN": 1.747, "PBEsol": 1.629, "LDA": 1.826, "one-shot HSE06": 1.609, "HSE06": 1.604}, {"member": "monoclinic (P2₁/c), (110)", "r²SCAN+rVV10": 1.887, "r²SCAN": 1.652, "PBEsol": 1.519, "LDA": 1.709, "one-shot HSE06": 1.505, "HSE06": 1.5}, {"member": "polar orthorhombic (Pca2₁), (011)", "note": "A film that we count as having left this phase is 0.52 J/m² lower in r²SCAN+rVV10. Its faces have over 11 μC/cm² of uncancelled charge. Any faces with which it leaves its phase are passed over, so its faces needn't be those that it has at other thicknesses."}, {"member": "polar orthorhombic (Pca2₁), (101)", "note": "A film that we count as having left this phase is 0.08 J/m² lower in r²SCAN+rVV10. Its faces have over 11 μC/cm² of uncancelled charge."}, {"member": "polar orthorhombic (Pca2₁), (110)", "r²SCAN+rVV10": 2.055, "r²SCAN": 1.806, "PBEsol": 1.665, "LDA": 1.856, "one-shot HSE06": 1.656, "HSE06": 1.648}, {"member": "tetragonal (P4₂/nmc), (100)", "note": "It has left its phase, as it was cut."}, {"member": "tetragonal (P4₂/nmc), (112)", "note": "It keeps its phase only while its symmetry is held.", "r²SCAN+rVV10": 2.077, "r²SCAN": 1.829, "PBEsol": 1.69, "LDA": 1.899, "one-shot HSE06": 1.693, "HSE06": 1.687}], "agreement": {"margin": 0.02, "all methods": {"on_each_member's_sign": {"agree": 5, "disagree": 0}, "on_each_pair's_order": {"agree": 10, "disagree": 0}}, "r²SCAN against r²SCAN+rVV10": {"on_each_member's_sign": {"agree": 5, "disagree": 0}, "on_each_pair's_order": {"agree": 10, "disagree": 0}, "mean_difference": -0.233, "mean_absolute_difference_as_percent_of_the_mean_size": 11.9, "mean_absolute_difference_in_changes_between_members_as_percent_of_their_mean_size": 14.5}, "PBEsol against r²SCAN+rVV10": {"on_each_member's_sign": {"agree": 5, "disagree": 0}, "on_each_pair's_order": {"agree": 10, "disagree": 0}, "mean_difference": -0.368, "mean_absolute_difference_as_percent_of_the_mean_size": 18.8, "mean_absolute_difference_in_changes_between_members_as_percent_of_their_mean_size": 17.0}, "LDA against r²SCAN+rVV10": {"on_each_member's_sign": {"agree": 5, "disagree": 0}, "on_each_pair's_order": {"agree": 10, "disagree": 0}, "mean_difference": -0.178, "mean_absolute_difference_as_percent_of_the_mean_size": 9.1, "mean_absolute_difference_in_changes_between_members_as_percent_of_their_mean_size": 13.4}, "one-shot HSE06 against r²SCAN+rVV10": {"on_each_member's_sign": {"agree": 5, "disagree": 0}, "on_each_pair's_order": {"agree": 10, "disagree": 0}, "mean_difference": -0.375, "mean_absolute_difference_as_percent_of_the_mean_size": 19.1, "mean_absolute_difference_in_changes_between_members_as_percent_of_their_mean_size": 18.0}, "HSE06 against r²SCAN+rVV10": {"on_each_member's_sign": {"agree": 5, "disagree": 0}, "on_each_pair's_order": {"agree": 10, "disagree": 0}, "mean_difference": -0.38, "mean_absolute_difference_as_percent_of_the_mean_size": 19.4, "mean_absolute_difference_in_changes_between_members_as_percent_of_their_mean_size": 18.9}}}, {"quantity": "the film's energy over the compound's usual crystal, in meV per cation", "methods_and_checks": ["Single points, in VASP unless another code is named, on r²SCAN+rVV10 structures that the learned potential PET-MAD searched, at 0 K with static nuclei. One-shot HSE06 is HSE06's energy and levels on r²SCAN+rVV10's orbitals, without self-consistency. r²SCAN+rVV10's bare surface energies, as means over Wulff shapes, against 17 measured on oxides, nearly all by calorimetry on powders: 28% off on average (our mark is 25%), and 7 are too large in size; the changes between them are 79% off (mark 50%), and 37 of 49 go the right way. This missed our marks. The measurements disagree too: monoclinic ZrO2 has 3.45 J/m² by its heat of solution (Radha et al., 2009), and 1.93 by that of adsorbing water (Drazin and Castro, 2015). r²SCAN+rVV10's shifts of the outer atoms, against 18 from diffraction on TiO2, Al2O3, MgO and ZnO: 64% off on average (our mark is 40%), and 12 are too large in size; 16 of 18 have the right sign. This missed our marks. A search with twice the effort, from another seed, found a lower form, by over 0.02 J/m², in 0 of 40 bare films that keep their phase. The largest gain was 0.00 J/m², or 0% of their mean surface energy. The records give the forms so found, but a film with no such start may have missed as much."], "members": [{"member": "monoclinic (P2₁/c), (-101)", "r²SCAN+rVV10": 645.1, "r²SCAN": 571.6, "PBEsol": 520.2, "LDA": 579.7, "one-shot HSE06": 522.5, "HSE06": 520.8}, {"member": "monoclinic (P2₁/c), (011)", "r²SCAN+rVV10": 766.7, "r²SCAN": 677.3, "PBEsol": 631.6, "LDA": 707.9, "one-shot HSE06": 623.9, "HSE06": 621.9}, {"member": "monoclinic (P2₁/c), (110)", "r²SCAN+rVV10": 743.5, "r²SCAN": 650.7, "PBEsol": 598.5, "LDA": 673.2, "one-shot HSE06": 593.1, "HSE06": 590.8}, {"member": "polar orthorhombic (Pca2₁), (011)", "note": "A film that we count as having left this phase is 0.52 J/m² lower in r²SCAN+rVV10. Its faces have over 11 μC/cm² of uncancelled charge. Any faces with which it leaves its phase are passed over, so its faces needn't be those that it has at other thicknesses.", "r²SCAN+rVV10": 905.5, "r²SCAN": 819.5, "PBEsol": 770.6, "LDA": 856.2, "one-shot HSE06": 768.1, "HSE06": 766.0}, {"member": "polar orthorhombic (Pca2₁), (101)", "note": "A film that we count as having left this phase is 0.08 J/m² lower in r²SCAN+rVV10. Its faces have over 11 μC/cm² of uncancelled charge.", "r²SCAN+rVV10": 932.1, "r²SCAN": 850.5, "PBEsol": 798.4, "LDA": 879.2, "one-shot HSE06": 803.7, "HSE06": 801.5}, {"member": "polar orthorhombic (Pca2₁), (110)", "r²SCAN+rVV10": 824.7, "r²SCAN": 747.0, "PBEsol": 691.9, "LDA": 753.0, "one-shot HSE06": 700.2, "HSE06": 698.1}, {"member": "tetragonal (P4₂/nmc), (100)", "note": "It has left its phase, as it was cut.", "r²SCAN+rVV10": 739.6, "r²SCAN": 651.7, "PBEsol": 594.8, "LDA": 669.4, "one-shot HSE06": 598.5, "HSE06": 595.2}, {"member": "tetragonal (P4₂/nmc), (112)", "note": "It keeps its phase only while its symmetry is held.", "r²SCAN+rVV10": 913.5, "r²SCAN": 839.4, "PBEsol": 774.1, "LDA": 833.0, "one-shot HSE06": 796.0, "HSE06": 792.8}], "agreement": {"margin": 3.0, "all methods": {"on_each_member's_sign": {"agree": 8, "disagree": 0}, "on_each_pair's_order": {"agree": 26, "disagree": 2}}, "r²SCAN against r²SCAN+rVV10": {"on_each_member's_sign": {"agree": 8, "disagree": 0}, "on_each_pair's_order": {"agree": 27, "disagree": 0, "too_close_to_tell": 1}, "mean_difference": -82.9, "mean_absolute_difference_as_percent_of_the_mean_size": 10.2, "mean_absolute_difference_in_changes_between_members_as_percent_of_their_mean_size": 7.2}, "PBEsol against r²SCAN+rVV10": {"on_each_member's_sign": {"agree": 8, "disagree": 0}, "on_each_pair's_order": {"agree": 28, "disagree": 0}, "mean_difference": -136.0, "mean_absolute_difference_as_percent_of_the_mean_size": 16.9, "mean_absolute_difference_in_changes_between_members_as_percent_of_their_mean_size": 6.4}, "LDA against r²SCAN+rVV10": {"on_each_member's_sign": {"agree": 8, "disagree": 0}, "on_each_pair's_order": {"agree": 27, "disagree": 1}, "mean_difference": -64.9, "mean_absolute_difference_as_percent_of_the_mean_size": 8.0, "mean_absolute_difference_in_changes_between_members_as_percent_of_their_mean_size": 10.3}, "one-shot HSE06 against r²SCAN+rVV10": {"on_each_member's_sign": {"agree": 8, "disagree": 0}, "on_each_pair's_order": {"agree": 27, "disagree": 1}, "mean_difference": -133.0, "mean_absolute_difference_as_percent_of_the_mean_size": 16.5, "mean_absolute_difference_in_changes_between_members_as_percent_of_their_mean_size": 11.4}, "HSE06 against r²SCAN+rVV10": {"on_each_member's_sign": {"agree": 8, "disagree": 0}, "on_each_pair's_order": {"agree": 27, "disagree": 1}, "mean_difference": -135.0, "mean_absolute_difference_as_percent_of_the_mean_size": 16.7, "mean_absolute_difference_in_changes_between_members_as_percent_of_their_mean_size": 11.4}}}, {"quantity": "the film's gap, in eV", "methods_and_checks": ["Single points, in VASP unless another code is named, on r²SCAN+rVV10 structures that the learned potential PET-MAD searched, at 0 K with static nuclei. One-shot HSE06 is HSE06's energy and levels on r²SCAN+rVV10's orbitals, without self-consistency. The crystals' ionisation energies in HSE06, one-shot or self-consistent, against 9 from photoemission on oxides and GaN: 7% off on average (our mark is 10%), and 3 are too large in size; the changes between them are 71% off (mark 50%), and 24 of 27 go the right way. This missed our marks. A search with twice the effort, from another seed, found a lower form, by over 0.02 J/m², in 0 of 40 bare films that keep their phase. The largest gain was 0.00 J/m², or 0% of their mean surface energy. The records give the forms so found, but a film with no such start may have missed as much. One-shot gaps are wider than self-consistent ones by 10% in TiO2, 32% in CeO2, and within 5% of them in our other compounds that had both."], "members": [{"member": "monoclinic (P2₁/c), (-101)", "r²SCAN+rVV10": 4.79, "one-shot HSE06": 6.04, "HSE06": 5.94}, {"member": "monoclinic (P2₁/c), (011)", "r²SCAN+rVV10": 4.45, "one-shot HSE06": 5.46, "HSE06": 5.32}, {"member": "monoclinic (P2₁/c), (110)", "r²SCAN+rVV10": 4.32, "one-shot HSE06": 5.33, "HSE06": 5.2}, {"member": "polar orthorhombic (Pca2₁), (011)", "note": "A film that we count as having left this phase is 0.52 J/m² lower in r²SCAN+rVV10. Its faces have over 11 μC/cm² of uncancelled charge. Any faces with which it leaves its phase are passed over, so its faces needn't be those that it has at other thicknesses.", "r²SCAN+rVV10": 3.37, "one-shot HSE06": 4.34, "HSE06": 4.14}, {"member": "polar orthorhombic (Pca2₁), (101)", "note": "A film that we count as having left this phase is 0.08 J/m² lower in r²SCAN+rVV10. Its faces have over 11 μC/cm² of uncancelled charge.", "r²SCAN+rVV10": 2.83, "one-shot HSE06": 3.81, "HSE06": 3.62}, {"member": "polar orthorhombic (Pca2₁), (110)", "r²SCAN+rVV10": 4.26, "one-shot HSE06": 5.23, "HSE06": 5.12}, {"member": "tetragonal (P4₂/nmc), (100)", "note": "It has left its phase, as it was cut.", "r²SCAN+rVV10": 4.25, "one-shot HSE06": 5.44, "HSE06": 5.32}, {"member": "tetragonal (P4₂/nmc), (112)", "note": "It keeps its phase only while its symmetry is held.", "r²SCAN+rVV10": 4.04, "one-shot HSE06": 5.01, "HSE06": 4.87}], "agreement": {"margin": 0.05, "all methods": {"on_each_member's_sign": {"agree": 8, "disagree": 0}, "on_each_pair's_order": {"agree": 25, "disagree": 1, "too_close_to_tell": 2}}, "one-shot HSE06 against r²SCAN+rVV10": {"on_each_member's_sign": {"agree": 8, "disagree": 0}, "on_each_pair's_order": {"agree": 25, "disagree": 1, "too_close_to_tell": 2}, "mean_difference": 1.04, "mean_absolute_difference_as_percent_of_the_mean_size": 25.8, "mean_absolute_difference_in_changes_between_members_as_percent_of_their_mean_size": 16.1}, "HSE06 against r²SCAN+rVV10": {"on_each_member's_sign": {"agree": 8, "disagree": 0}, "on_each_pair's_order": {"agree": 25, "disagree": 1, "too_close_to_tell": 2}, "mean_difference": 0.903, "mean_absolute_difference_as_percent_of_the_mean_size": 22.3, "mean_absolute_difference_in_changes_between_members_as_percent_of_their_mean_size": 21.1}}}, {"quantity": "the crystal's ionisation energy through the film's faces, as their mean, in eV", "methods_and_checks": ["Single points, in VASP unless another code is named, on r²SCAN+rVV10 structures that the learned potential PET-MAD searched, at 0 K with static nuclei. One-shot HSE06 is HSE06's energy and levels on r²SCAN+rVV10's orbitals, without self-consistency. The crystals' ionisation energies in HSE06, one-shot or self-consistent, against 9 from photoemission on oxides and GaN: 7% off on average (our mark is 10%), and 3 are too large in size; the changes between them are 71% off (mark 50%), and 24 of 27 go the right way. This missed our marks. A search with twice the effort, from another seed, found a lower form, by over 0.02 J/m², in 0 of 40 bare films that keep their phase. The largest gain was 0.00 J/m², or 0% of their mean surface energy. The records give the forms so found, but a film with no such start may have missed as much. One-shot gaps are wider than self-consistent ones by 10% in TiO2, 32% in CeO2, and within 5% of them in our other compounds that had both."], "members": [{"member": "monoclinic (P2₁/c), (-101)", "r²SCAN+rVV10": 6.82, "one-shot HSE06": 7.55, "HSE06": 7.49}, {"member": "monoclinic (P2₁/c), (011)", "r²SCAN+rVV10": 6.35, "one-shot HSE06": 7.09, "HSE06": 7.01}, {"member": "monoclinic (P2₁/c), (110)", "r²SCAN+rVV10": 6.17, "one-shot HSE06": 6.91, "HSE06": 6.84}, {"member": "polar orthorhombic (Pca2₁), (011)", "note": "A film that we count as having left this phase is 0.52 J/m² lower in r²SCAN+rVV10. Its faces have over 11 μC/cm² of uncancelled charge. Any faces with which it leaves its phase are passed over, so its faces needn't be those that it has at other thicknesses."}, {"member": "polar orthorhombic (Pca2₁), (101)", "note": "A film that we count as having left this phase is 0.08 J/m² lower in r²SCAN+rVV10. Its faces have over 11 μC/cm² of uncancelled charge."}, {"member": "polar orthorhombic (Pca2₁), (110)", "r²SCAN+rVV10": 6.25, "one-shot HSE06": 7.01, "HSE06": 6.93}, {"member": "tetragonal (P4₂/nmc), (100)", "note": "It has left its phase, as it was cut."}, {"member": "tetragonal (P4₂/nmc), (112)", "note": "It keeps its phase only while its symmetry is held.", "r²SCAN+rVV10": 6.35, "one-shot HSE06": 7.06, "HSE06": 7.0}], "agreement": {"margin": 0.05, "all methods": {"on_each_member's_sign": {"agree": 5, "disagree": 0}, "on_each_pair's_order": {"agree": 8, "disagree": 0, "too_close_to_tell": 2}}, "one-shot HSE06 against r²SCAN+rVV10": {"on_each_member's_sign": {"agree": 5, "disagree": 0}, "on_each_pair's_order": {"agree": 8, "disagree": 0, "too_close_to_tell": 2}, "mean_difference": 0.736, "mean_absolute_difference_as_percent_of_the_mean_size": 11.5, "mean_absolute_difference_in_changes_between_members_as_percent_of_their_mean_size": 7.9}, "HSE06 against r²SCAN+rVV10": {"on_each_member's_sign": {"agree": 5, "disagree": 0}, "on_each_pair's_order": {"agree": 9, "disagree": 0, "too_close_to_tell": 1}, "mean_difference": 0.666, "mean_absolute_difference_as_percent_of_the_mean_size": 10.4, "mean_absolute_difference_in_changes_between_members_as_percent_of_their_mean_size": 5.0}}}, {"quantity": "the mean surface stress, in N/m", "methods_and_checks": ["Single points, in VASP unless another code is named, on r²SCAN+rVV10 structures that the learned potential PET-MAD searched, at 0 K with static nuclei. One-shot HSE06 is HSE06's energy and levels on r²SCAN+rVV10's orbitals, without self-consistency. It hasn't been checked against measurements. A search with twice the effort, from another seed, found a lower form, by over 0.02 J/m², in 0 of 40 bare films that keep their phase. The largest gain was 0.00 J/m², or 0% of their mean surface energy. The records give the forms so found, but a film with no such start may have missed as much."], "members": [{"member": "monoclinic (P2₁/c), (-101)", "r²SCAN+rVV10": -1.34}, {"member": "monoclinic (P2₁/c), (011)", "r²SCAN+rVV10": 0.04}, {"member": "monoclinic (P2₁/c), (110)", "r²SCAN+rVV10": -0.33}, {"member": "polar orthorhombic (Pca2₁), (011)", "note": "A film that we count as having left this phase is 0.52 J/m² lower in r²SCAN+rVV10. Its faces have over 11 μC/cm² of uncancelled charge. Any faces with which it leaves its phase are passed over, so its faces needn't be those that it has at other thicknesses."}, {"member": "polar orthorhombic (Pca2₁), (101)", "note": "A film that we count as having left this phase is 0.08 J/m² lower in r²SCAN+rVV10. Its faces have over 11 μC/cm² of uncancelled charge."}, {"member": "polar orthorhombic (Pca2₁), (110)", "r²SCAN+rVV10": -1.04}, {"member": "tetragonal (P4₂/nmc), (100)", "note": "It has left its phase, as it was cut."}, {"member": "tetragonal (P4₂/nmc), (112)", "note": "It keeps its phase only while its symmetry is held.", "r²SCAN+rVV10": 1.49}]}, {"quantity": "the vacuum's level beside the polarisation's negative face, over that beside its positive one, in eV", "methods_and_checks": ["Single points, in VASP unless another code is named, on r²SCAN+rVV10 structures that the learned potential PET-MAD searched, at 0 K with static nuclei. One-shot HSE06 is HSE06's energy and levels on r²SCAN+rVV10's orbitals, without self-consistency. It hasn't been checked against measurements. A search with twice the effort, from another seed, found a lower form, by over 0.02 J/m², in 0 of 40 bare films that keep their phase. The largest gain was 0.00 J/m², or 0% of their mean surface energy. The records give the forms so found, but a film with no such start may have missed as much."], "members": [{"member": "polar orthorhombic (Pca2₁), (011)", "note": "A film that we count as having left this phase is 0.52 J/m² lower in r²SCAN+rVV10. Its faces have over 11 μC/cm² of uncancelled charge. Any faces with which it leaves its phase are passed over, so its faces needn't be those that it has at other thicknesses.", "r²SCAN+rVV10": 1.31, "r²SCAN": 1.31, "PBEsol": 1.19, "LDA": 1.17}, {"member": "polar orthorhombic (Pca2₁), (101)", "note": "A film that we count as having left this phase is 0.08 J/m² lower in r²SCAN+rVV10. Its faces have over 11 μC/cm² of uncancelled charge.", "r²SCAN+rVV10": 2.09, "r²SCAN": 2.09, "PBEsol": 1.91, "LDA": 1.9}], "agreement": {"margin": 0.05, "all methods": {"on_each_member's_sign": {"agree": 2, "disagree": 0}, "on_each_pair's_order": {"agree": 1, "disagree": 0}}, "r²SCAN against r²SCAN+rVV10": {"on_each_member's_sign": {"agree": 2, "disagree": 0}, "on_each_pair's_order": {"agree": 1, "disagree": 0}, "mean_difference": 0.0, "mean_absolute_difference_as_percent_of_the_mean_size": 0.0, "mean_absolute_difference_in_changes_between_members_as_percent_of_their_mean_size": 0.0}, "PBEsol against r²SCAN+rVV10": {"on_each_member's_sign": {"agree": 2, "disagree": 0}, "on_each_pair's_order": {"agree": 1, "disagree": 0}, "mean_difference": -0.15, "mean_absolute_difference_as_percent_of_the_mean_size": 8.8, "mean_absolute_difference_in_changes_between_members_as_percent_of_their_mean_size": 7.7}, "LDA against r²SCAN+rVV10": {"on_each_member's_sign": {"agree": 2, "disagree": 0}, "on_each_pair's_order": {"agree": 1, "disagree": 0}, "mean_difference": -0.165, "mean_absolute_difference_as_percent_of_the_mean_size": 9.7, "mean_absolute_difference_in_changes_between_members_as_percent_of_their_mean_size": 6.4}}}, {"quantity": "the polar shift in the film's middle, as a percentage of the crystal's", "methods_and_checks": ["Single points, in VASP unless another code is named, on r²SCAN+rVV10 structures that the learned potential PET-MAD searched, at 0 K with static nuclei. One-shot HSE06 is HSE06's energy and levels on r²SCAN+rVV10's orbitals, without self-consistency. It hasn't been checked against measurements. A search with twice the effort, from another seed, found a lower form, by over 0.02 J/m², in 0 of 40 bare films that keep their phase. The largest gain was 0.00 J/m², or 0% of their mean surface energy. The records give the forms so found, but a film with no such start may have missed as much."], "members": [{"member": "polar orthorhombic (Pca2₁), (011)", "note": "A film that we count as having left this phase is 0.52 J/m² lower in r²SCAN+rVV10. Its faces have over 11 μC/cm² of uncancelled charge. Any faces with which it leaves its phase are passed over, so its faces needn't be those that it has at other thicknesses.", "r²SCAN+rVV10": 74.0}, {"member": "polar orthorhombic (Pca2₁), (101)", "note": "A film that we count as having left this phase is 0.08 J/m² lower in r²SCAN+rVV10. Its faces have over 11 μC/cm² of uncancelled charge.", "r²SCAN+rVV10": 74.0}, {"member": "polar orthorhombic (Pca2₁), (110)", "r²SCAN+rVV10": 96.0}]}]}